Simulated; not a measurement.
{"formula": "AuNb4P2S20", "space_group": "C2/c", "property": "Bader charges", "method": {"name": "r²SCAN+rVV10, with Bader's analysis of the density", "program": "our DFT code", "known_error": "In our tests on over 100 crystals, our DFT code's and VASP's mean charges of an element differed by 0.01 e in the median, and by about 0.3 e at most, in perchlorates, where our DFT code's match a calculation with all the electrons."}, "notes": ["Sites are numbered by element in the order of the structure's list, and are given only where an element's atoms differ by 0.05 e or more.", "A Bader charge is not an oxidation state: in a salt it's usually smaller, and in an alloy it also counts how the atoms share the space.", "Our own script averages the atoms' charges, and gives any maximum of the density on a bond between two like atoms of a non-metal or metalloid to those atoms.", "Electrons between the atoms, as in an electride, count as an atom's unless the density has a maximum there.", "The values leave out spin–orbit coupling."], "caution": "The crystal's structure or ground state is in some doubt; see the notes after the results.", "structure": {"cell": {"a": 24.6, "b": 7.557, "c": 13.016, "beta": 93.06}, "sites": [["Au", "4a", 0, 0, 0], ["Nb", "8f", 0.1401, 0.434, 0.2212], ["Nb", "8f", 0.1409, 0.4415, 0.5055], ["P", "8f", 0.1019, 0.1022, 0.3625], ["S", "8f", 0.0457, 0.0927, 0.8591], ["S", "8f", 0.0683, 0.3553, 0.3572], ["S", "8f", 0.0684, 0.3732, 0.0763], ["S", "8f", 0.0692, 0.3748, 0.6354], ["S", "8f", 0.1456, 0.0949, 0.2347], ["S", "8f", 0.1504, 0.1062, 0.4943], ["S", "8f", 0.157, 0.3356, 0.8634], ["S", "8f", 0.211, 0.3621, 0.0989], ["S", "8f", 0.2121, 0.3798, 0.6419], ["S", "8f", 0.212, 0.4588, 0.3704]], "relaxed_in": "r²SCAN+rVV10", "starting_structure": "a calculated one from the Materials Project"}, "values": {"mean_charges_e": {"Au": 0.17, "Nb": 1.78, "P": 1.65, "S": -0.53}, "charges_of_unlike_sites_e": {"S1": -0.63, "S2": -0.79, "S3": -0.38, "S4": -0.4, "S5": -0.77, "S6": -0.76, "S7": -0.4, "S8": -0.35, "S9": -0.36, "S10": -0.44}, "mean_basin_volumes_Å3": {"Au": 28.8, "Nb": 12.0, "P": 9.6, "S": 25.4}}, "ground_state": {"method": "r²SCAN+rVV10", "program": "our DFT code", "energy_above_hull_meV_per_atom": 0, "magnetic_order": "ferromagnetic", "kind_of_order_is_decided_in_this_method": false}, "notes_on_the_results": {"notes": ["The remaining notes are on the crystal's structure and ground state.", "The magnetic order is undecided, since a rougher run with opposed spins, which are slight within the atomic spheres, ended near or below parallel spins and wasn't followed up. DFT often gives a metal weak moments that the real one lacks, so this one's may not be real.", "The ground state's Fermi level lies about 0.2 eV below a gap of about 1.3 eV, with 2 holes between them for every 54 atoms."]}, "run_times": {"this_property": ["Our DFT code, r²SCAN+rVV10 single point with Bader charges (54 atoms, 80 k-points, spin-polarised): 4.6 min on 16 vCPUs (AMD EPYC)."]}}